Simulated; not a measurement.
{"formula": "Cs2LiInCl6", "space_group": "R-3m", "property": "band gap under pressure", "method": {"name": "r²SCAN+rVV10, from cells of slightly less and more volume with the shape and atoms relaxed, at 0 K", "program": "dft", "known_error": "In our tests of r²SCAN on nine mostly stiff crystals without moments, the gap's dE/d ln V was on average 1.0 eV from the measured one and its dE/dP 7 meV per GPa, though a soft crystal's error per GPa can be many times that."}, "notes": ["The remaining notes are on the crystal's structure and ground state.", "The gap of a halide in r²SCAN+rVV10 is typically 25 to 35% too narrow, by our tests."], "caution": "The crystal's structure or ground state is in some doubt; see the notes after the results.", "structure": {"cell": {"a": 7.253, "c": 35.947}, "sites": [["Cs", "6c", 0, 0, 0.1261], ["Cs", "6c", 0, 0, 0.2901], ["Li", "6c", 0, 0, 0.4119], ["In", "3a", 0, 0, 0], ["In", "3b", 0, 0, 0.5], ["Cl", "18h", 0.1604, 0.8396, 0.4579], ["Cl", "18h", 0.1639, 0.8361, 0.0405]], "relaxed_in": "r²SCAN+rVV10", "starting_structure": "a measured one from the Crystallography Open Database"}, "values": {"gap_slope_with_pressure_meV_per_GPa": 71.4, "gap_slope_with_log_volume_eV": -1.67, "least_direct_gap_slope_with_log_volume_eV": -1.67, "hydrostatic_bulk_modulus_GPa": 23.4}, "ground_state": {"method": "r²SCAN+rVV10", "program": "dft", "energy_above_hull_meV_per_atom": 0, "band_gap_eV": 4.0, "magnetic_order": "none"}, "notes_on_the_results": {"notes": ["With 2% less and more volume (steps of 0.02 in ln V), and the shape and atoms relaxed, the pressure changes by +0.50 and −0.44 GPa, which is a bulk modulus of 23.4 GPa. Each 1% of volume changes a by 0.35% and c by 0.29%.", "The r²SCAN+rVV10 gap changes by +34 meV when squeezed and by −33 meV when stretched, so dE/d ln V is −1.67 eV and dE/dP is 71.4 meV per GPa.", "The gap stays direct, so the least direct gap has nearly the same slope.", "The remaining notes are on the crystal's structure and ground state.", "Learned potentials relaxed some other structures of this formula and put them higher, and DFT didn't calculate them, so one may still be lower."]}, "run_times": {"this_property": ["r²SCAN+rVV10 relaxation in a fixed cell, 5 runs (20 atoms, 108 k-points): from 13 s (3 steps) to 30 s (4 steps) on 16 vCPUs (AMD EPYC), summing to 96 s.", "r²SCAN+rVV10 single point with band energies, 3 runs (20 atoms, 25 k-points, bands at 8 k-points): 12 to 16 s each on 4 vCPUs (AMD EPYC), summing to 42 s.", "Together these used 28 vCPU-minutes."]}}